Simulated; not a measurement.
{"formula": "Sr4BiI5", "space_group": "C2/m", "property": "point defect", "of": {"defect": "interstitial Bi"}, "method": {"name": "HSE06 supercell at one k-point, with the atoms held where r²SCAN+rVV10 left them after a search in PBEsol, and corrected for its size", "program": "VASP 6.6.1, with our DFT code for the band gap and the permittivities, and pydefect 0.10.1 for the correction"}, "notes": ["Charges from +3 to −3 were calculated, in a supercell of 50 atoms whose images lie 12.5 Å apart. There, at one mean-value k-point, away from Γ, VASP relaxed 32 defect structures with PBEsol, and then, with r²SCAN+rVV10, the best at each charge that the defect held. A relaxation stops, often at its first step in the second functional, once it is predicted to gain under 4 meV more in the first or 8 meV in the second, and that gain is counted. One that runs out of steps may have up to 50 meV left. The size correction (after Kumagai and Oba) uses a static permittivity of 6.2 to 8.0 by axis.", "The remaining notes are on the crystal's structure and ground state.", "Without spin–orbit coupling, the gap in r²SCAN+rVV10 of a compound of Pb, Bi or Po can be far wider than the real one, as it is in PbTe and Bi₂Te₃.", "With spin–orbit coupling a gap in r²SCAN+rVV10 is usually too narrow, so it needn't be nearer the real one than the gap without."], "caution": "Some of these results are doubtful; see the notes after them.", "structure": {"cell": {"a": 20.584, "b": 4.78, "c": 9.294, "beta": 106.03}, "sites": [["Sr", "4i", 0.1651, 0, 0.1063], ["Sr", "4i", 0.4955, 0, 0.7559], ["Bi", "2a", 0, 0, 0], ["I", "2c", 0, 0, 0.5], ["I", "4i", 0.3322, 0, 0.1509], ["I", "4i", 0.3278, 0, 0.6485]], "relaxed_in": "r²SCAN+rVV10", "starting_structure": "a calculated one from the Open Quantum Materials Database"}, "values": {"host_band_gap_eV": 1.99, "stable_charges": [2, 1, -1, -3], "transition_levels": [{"charges": "+2/+1", "above_valence_band_eV": 0.48, "below_conduction_band_eV": 1.51}, {"charges": "+1/-1", "above_valence_band_eV": 0.69, "below_conduction_band_eV": 1.29}, {"charges": "-1/-3", "above_valence_band_eV": 1.84, "below_conduction_band_eV": 0.15}]}, "ground_state": {"method": "r²SCAN+rVV10", "program": "our DFT code", "energy_above_hull_meV_per_atom": 7, "magnetic_order": "none"}, "repeats": [{"of": "the study of a defect in HSE06", "report": ["Our DFT code repeated one HSE06 run for each charge that counts, on the structure that was picked from VASP's runs, with its own PAW files. Counting from the valence-band top, it has (+2/+1) at 0.49 eV (0.48 eV); (+1/−1) at 0.70 eV (0.69 eV); (−1/−3) at 1.86 eV (1.84 eV). VASP's values are in brackets. The gap, the step from the supercell's k-point to the true valence-band top and the permittivity weren't repeated. Our DFT code's orbitals weren't examined, so VASP's runs decide which states count."], "run_times": {"this_calculation": ["Our DFT code, HSE06 single point, 8 runs (1 k-point): from 2.6 min (51 atoms, charged cell) to 11 min (51 atoms, spin-polarised) on 16 vCPUs (Intel Xeon), summing to 39 min.", "pydefect, finite-size charge corrections, 6 runs: 2 to 3 s each on 4 vCPUs (Intel Xeon), summing to 13 s.", "Our DFT code, r²SCAN+rVV10 single point with band energies (10 atoms, 48 k-points, bands at 26 k-points): 10 s on 16 vCPUs (Intel Xeon).", "Together these used 10 vCPU-hours."]}}], "notes_on_the_results": {"notes": ["VASP then ran HSE06 on seven of the defect's structures and on the perfect cell, with the atoms held. Those are the states that were stable in r²SCAN or might become so, and the hybrid hasn't tested any other charge. The valence-band top is the perfect cell's highest level, moved by r²SCAN's step from its k-point to the true top, and the gap of 2.0 eV is HSE06's by our DFT code. These values leave out spin–orbit coupling, which narrows the ground state's gap by 0.28 eV.", "As the Fermi level rises through the gap, the defect's charge goes from +2 to +1, then −1, then −3. (+2/+1) lies 0.48 eV above the valence-band top and 1.51 eV below the conduction-band bottom. (+1/−1) lies 0.69 eV above the valence-band top and 1.29 eV below the conduction-band bottom. It takes more than one electron at once (negative U), and there the charge 0 lies 0.51 eV higher. (−1/−3) lies 1.84 eV above the valence-band top and 0.15 eV below the conduction-band bottom. It takes more than one electron at once (negative U), and there the charge −2 lies 0.12 eV higher.", "Counting from the valence-band top, the study from r²SCAN+rVV10's energies, in the same gap, has (+2/+1) at 0.57 eV; (+1/−1) at 0.67 eV; (−1/−3) at 1.77 eV.", "At a charge of −3, it has 4 Sr at 3.20 to 3.25 Å, and one I atom has moved 4.2 Å away from it. At a charge of −1, it has 1 I at 2.93 Å and 4 Sr at 3.41 to 3.52 Å, and one I atom has moved 1.7 Å away from it. At a charge of +1, it has 2 Bi at 2.96 to 2.99 Å, 3 Sr at 3.29 to 3.60 Å and 1 I at 3.52 Å, and one Sr atom has moved 2.3 Å away from it. At a charge of +2, with one unpaired electron and 73% of the atoms' spin on one Bi, it has 2 Bi at 2.97 Å, and one Sr atom has moved 4.6 Å away from it.", "At a charge of +3, +1 and −1 at least one starting structure didn't settle, or rearranged the whole cell, and is left out. That near the conduction-band bottom, and at so high a charge, (−1/−3) may not lie in the gap at all, given the error of the correction for the cell's size.", "Each charge's spin was chosen at a k-point that splits degenerate levels, and in PBEsol unless another came close there, so a higher one may be the true one. Only its likeliest places were calculated, so a lower one may have been missed. At a charge of −3, +1 and +2 it has pushed one I so far that it may have taken that atom's site, and left that atom as the interstitial. The two may then cost less apart. Only the nearest neighbours are listed, so longer bonds may be left out."], "on_the_method": {"known_error": "This sort of defect wasn't checked systematically, but donors' levels deeper than 0.1 eV were 0.3 eV from measured ones on average, and anion vacancies' 0.5 eV."}}, "run_times": {"this_property": ["Our DFT code, r²SCAN single point, 2 runs (10 atoms): 7 s (24 k-points) and 32 s (96 k-points) on 4 vCPUs.", "Our DFT code, r²SCAN single point with band energies (10 atoms, 24 k-points, bands at 74 k-points): 14 s on 16 vCPUs (Intel Xeon).", "Our DFT code, r²SCAN single point with band energies, 2 runs (10 atoms): 13 s (48 k-points, bands at 4 k-points) and 30 s (24 k-points, bands at 37 k-points) on 4 vCPUs (Intel Xeon).", "Our DFT code, HSE06 single point with band energies (10 atoms, 30 k-points, bands at 2 k-points): 2.5 min on 16 vCPUs (Intel Xeon).", "Our DFT code, r²SCAN DFPT Γ-point phonons, permittivity and Born charges with their ground state (10 atoms, 36 k-points, further k-points of its own for the field's response): 2.2 min on 16 vCPUs (Intel Xeon).", "pydefect, finite-size charge corrections, 43 runs: 2 to 3 s each on 4 vCPUs, summing to 94 s.", "Its runs, timed or not, include those on the perfect crystal, and the semilocal search for the defect's structures."]}}